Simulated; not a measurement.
{"step": "Al(CH3)3I* → Al(CH3)3* + I*", "face": "Al₃Sc(111)", "about": "Part of a network of reactions for the thermal atomic layer deposition of Al3Sc on itself. The slab was cut from the crystal at rev-vdW-DF2's lattice (a = 4.094 Å), and is 7.3 Å thick, with its lowest 50% of atoms held and Al and Sc outermost. In rev-vdW-DF2 it had the lowest surface energy of 9 endings of 5 low-index faces that aren't polar, each in its smallest cell, at chemical potentials midway between those of the film's equilibria with its two neighbouring solids. In rev-vdW-DF2's tests of this slab with Cl, CO and an adatom, a finer k-mesh than the energies' moved an energy of adsorption by up to 0.03 eV (2.3%), a wider cell (where the site was the same) by 0.04 eV (2.8%), and more held layers by 0.11 eV (7.6%), where the percentages are of those energies' mean size.", "method": "Plane-wave PAW DFT in our DFT code. rev-vdW-DF2 made the structures and vibrations, from starts that learned potentials proposed, and r²SCAN+rVV10, optB88-vdW and RPBE are single points on those structures. optB88-vdW is close kin to rev-vdW-DF2, so their agreement shows little, and RPBE has no dispersion, so it binds large fragments too weakly. A star marks what is adsorbed. Each fragment is alone in its cell on a clean face, where a film that grows is crowded and rough. Energies are electronic, with no zero-point energy unless they say so. The slab is Al48Sc16, with its lowest 32 atoms held, in a cell of 1.16 nm² by 27.5 Å, with a dipole correction. Its k-mesh is 2×2 shifted for structures and 3×3 shifted for energies, which are extrapolated from a Gaussian smearing of 0.2 eV. Each energy had a search for lower electronic states. rev-vdW-DF2's also tested for a magnet, and the other methods have spin only where it found one. Wavenumbers are with the slab held still, so by the reduced mass the stretch of a bond to one of its atoms is too low, by up to about half where that atom is much the lighter. Reactants and products are each at their lowest found, and apart, from runs that aren't among those timed here. For a metal complex that any cycle doses, a whole silane, H2, O2, O3 and N2O, that is only among the forms in which it lands from the gas. Atoms count as bonded within 1.22 times the sum of their covalent radii plus 0.1 Å, and hollows of different stacking aren't told apart.", "search": "The learned potential PET-MAD began 18 scans and 40 guesses with the bonds half made, and refined the lowest, which it also tried at 24 other places. Another learned potential climbed from 32 copies of the lowest tops. DFT tried 4 of the lowest paths, and a lower one may exist. Moves between sites and conformers are taken to be faster than the step. One calculator jumped between all these structures, which is the likely cause of any warning on its trajectory's energy.", "known_errors": ["Against 15 barriers of small molecules on Ru, Rh, Ir and NiAl, derived from measurements (three are those of functionals that match molecular beams, one of them RPBE), the mean absolute error was 0.41 eV (46% of the mean size) in rev-vdW-DF2, 0.50 (55%) in r²SCAN+rVV10, 0.35 (39%) in optB88-vdW and 0.16 (18%) in RPBE. On average rev-vdW-DF2 put the 7 from the gas 0.56 eV (77%) too low, the 5 splittings on the surface 0.29 eV (31%) too low and the 3 recombinations 0.28 eV (22%) too high. In rev-vdW-DF2, 29 differences between them of over 0.2 eV (0.87 on average) were 58% off, and 86% had the right sign. So rev-vdW-DF2 missed our pass mark (0.2 eV and 25%, with differences under 50% off and 85% right in sign). RPBE met it. Trends between faces are barely tested. No measured case had a halogen, a precursor or a large ligand, or was on Mo or a silicide.", "In all 26 whole reactions that were checked against tabulated enthalpies (of metal halides, carbonyls and RuO₄), all four methods put the way from the gaseous precursor to the film too far uphill, by a mean 1.6 to 1.9 eV a molecule (47% to 57% of the mean size). Their spread doesn't show this error, and how it's shared among the steps is unknown.", "A random 162 steps were searched again on PET-MAD alone, about three times as hard and from another seed. In rev-vdW-DF2 its top was over 0.1 eV lower (about 14% of a typical barrier) in 24, and that much higher in 11. Only 10 of the lower ones were converged saddles that lead to the products, and those were at most 0.5 eV lower.", "As a test of the program alone, VASP made r²SCAN+rVV10 single points on the same structures for 1099 steps of smaller fragments without spin. Its barriers differed from our DFT code's by a mean 0.004 eV (0.6% of their mean size), and by at most 0.03."], "outcome": "The top is a saddle that was converged on DFT's forces, with a negative curvature along its mode. DFT relaxations from its two sides gave the structures before and after it. Those could stop at 0.05 eV/Å, so either may be a shelf and no true minimum.", "top_above_the_reactants_eV": {"rev-vdW-DF2": 0.09, "r²SCAN+rVV10": 0.09, "optB88-vdW": 0.1, "RPBE": 0.18, "range": "0.09 eV, 78% of their mean size (0.01 eV without RPBE)"}, "reaction_energy_eV": {"rev-vdW-DF2": -0.38, "r²SCAN+rVV10": -0.42, "optB88-vdW": -0.33, "RPBE": -0.22, "range": "0.20 eV, 59% of their mean size (0.09 eV without RPBE)", "signs": "agree"}, "rates": {"about": "By transition-state theory, at kT/h over the highest in free energy of the top and the two sides, with no tunnelling, diffusion or count of equivalent paths. Where two fragments meet, a constant is per site, and is to be multiplied by both coverages. The adsorbate's atoms vibrate harmonically on a rigid slab, with imaginary modes and those under 50 cm⁻¹ raised to that, which understates the entropy of what is loosely bound.", "°C": [200, 300, 400], "forward": {"rev-vdW-DF2_zero_point_change_to_the_top_eV": -0.01, "rev-vdW-DF2_prefactor_over_the_top_at_300_°C_per_s": "1.0e+12", "log10_rate_constant_per_s": {"rev-vdW-DF2": [11.1, 11.2, 11.4], "r²SCAN+rVV10": [11.1, 11.2, 11.3], "optB88-vdW": [11.0, 11.2, 11.3], "RPBE": [10.1, 10.4, 10.7], "range": [1.0, 0.8, 0.7], "range_without_RPBE": [0.1, 0.0, 0.1]}}, "backward": {"rev-vdW-DF2_zero_point_change_to_the_top_eV": 0.0, "rev-vdW-DF2_prefactor_over_the_top_at_300_°C_per_s": "4.1e+12", "log10_rate_constant_per_s": {"rev-vdW-DF2": [7.6, 8.5, 9.1], "r²SCAN+rVV10": [7.1, 8.1, 8.8], "optB88-vdW": [8.1, 8.9, 9.4], "RPBE": [8.3, 9.0, 9.6], "range": [1.2, 0.9, 0.8], "range_without_RPBE": [1.0, 0.8, 0.6]}}}, "in_rev-vdW-DF2": {"apart": {"Al(CH3)3I*": "C to 1 Sc; I to 2 Al and 1 Sc", "Al(CH3)3*": "Al to 2 Al and 1 Sc; C to 1 Sc; H to 1 Sc", "I*": "I to 2 Al and 1 Sc"}, "along_the_path": {"before": {"eV_against_the_top_on_the_structures_mesh": -0.08, "parting_Al1–I14_Å": 3.1, "bonded": "C to 1 Sc; I to 2 Al and 1 Sc"}, "top": {"eV_against_the_top_on_the_structures_mesh": 0.0, "parting_Al1–I14_Å": 3.51, "bonded": "C to 1 Sc; I to 1 Al and 1 Sc"}, "after": {"eV_against_the_top_on_the_structures_mesh": -0.47, "parting_Al1–I14_Å": 5.38, "bonded": "Al to 2 Al and 1 Sc; C to 1 Sc; I to 2 Al and 1 Sc"}}, "at_the_top": {"bonds_to_the_slab_Å": {"C6–Sc(s)": [2.67], "I14–Sc(s)": [2.89], "I14–Al(s)": [2.9]}, "own_bonds_Å": {"Al1–C2": 1.97, "Al1–C6": 1.99, "Al1–C10": 1.97}, "bader_charge_e": -0.77, "bader_charges_e": {"Al1": 2.22, "C2": -0.73, "C6": -0.76, "C10": -0.73, "I14": -0.64}, "work_function_eV": {"clean": 4.43, "with_it": 4.35}, "d_band_centre_of_the_bonded_atoms_when_clean_eV": 1.95, "largest_move_of_a_slab_atom_Å": 0.18, "wavenumbers_cm-1": "36i 30 34 47 63 78 94 98 115 125 141 156 159 214 357 485 502 563 579 593 652 673 713 732 1101 1179 1182 1392 1396 1397 1403 1404 1441 2765 2841 2912 2915 2941 2974 2976 3006 3010", "structure_Å": "Al1 0.00 0.00 3.53; C2 0.96 -1.61 4.12; H3 0.29 -2.25 4.71; H4 1.85 -1.39 4.73; H5 1.30 -2.22 3.26; C6 -1.75 -0.36 2.65; H7 -2.52 -0.53 3.42; H8 -1.77 -1.31 2.06; H9 -2.15 0.50 2.07; C10 0.17 1.82 4.24; H11 1.10 1.99 4.81; H12 -0.67 2.04 4.92; H13 0.13 2.58 3.44; I14 3.21 0.79 2.36; Sc(s) -1.58 -0.33 -0.02; Sc(s) 4.22 -0.31 -0.11; Al(s) 2.79 2.30 -0.07"}}, "run_times": ["a search for a fragment's poses with the learned potential PET-MAD (78 atoms): 1,108 s on 16 vCPUs (AMD EPYC).", "a search for a step's saddles with the learned potential PET-MAD (78 atoms): 938 s on 16 vCPUs (AMD EPYC).", "rev-vdW-DF2 search for a saddle and its ends in our DFT code, with the learned potential PET-MAD choosing the steps (78 atoms): 935 s on 16 vCPUs (AMD EPYC).", "rev-vdW-DF2 relaxation of a slab in our DFT code (64 atoms): 17 s on 16 vCPUs (AMD EPYC).", "rev-vdW-DF2 single point on a slab in our DFT code, with a search for lower electronic states, 3 runs (64 to 78 atoms): 16 to 251 s each on 16 vCPUs (AMD EPYC).", "r²SCAN+rVV10 single point on a slab in our DFT code, with a search for lower electronic states, 2 runs (64 to 78 atoms): 87 to 115 s each on 16 vCPUs (AMD EPYC).", "optB88-vdW single point on a slab in our DFT code, with a search for lower electronic states, 2 runs (64 to 78 atoms): 23 to 51 s each on 16 vCPUs (AMD EPYC).", "RPBE single point on a slab in our DFT code, with a search for lower electronic states, 2 runs (64 to 78 atoms): 19 to 35 s each on 16 vCPUs (AMD EPYC).", "searches for saddles and their ends with a learned potential, and not DFT (78 atoms): 19 s on one shared H100.", "rev-vdW-DF2 force constants of an adsorbate by finite differences in our DFT code, 3 runs (78 atoms): 381 to 413 s each on 16 vCPUs (AMD EPYC)."]}